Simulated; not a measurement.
{"formula": "Y3SbS", "space_group": "Pnma", "property": "orbital make-up of the electronic states", "method": {"name": "r²SCAN+rVV10, with Löwdin's projections of the states", "program": "our DFT code", "known_error": "In our tests on 61 crystals, our DFT code and VASP agreed within 0.05 eV on a centre and 1 point on a share nine times in ten, but another choice of orbitals often changes a share by 10 to 60% of itself, and typically moves a centre by 0.1 eV, or by 0.3 for an early metal's d and 0.7 for a metal's p."}, "notes": ["Our DFT code projects the states on free atoms' orbitals, made orthogonal by Löwdin's method, and our own script averages over energy, so counts and shares are approximate.", "A shell's centre is the mean energy of the middle 80% of its filled states, over all its element's atoms, and its marks are the means around their 10% and 90% points. Its count includes its share of the bonds, so a formally empty shell has one too.", "Energies are from the Fermi level, and states are counted down to −17 eV. A shell may have gaps between its marks, so its centre is a mean and needn't be a level. Weight in a distant band can pull a mark far out, and the centre too.", "Densities of states are of both spins, and are converged to about 5%, except beside narrow peaks and in dips. Those at the Fermi level are averaged over about 0.1 eV, so beside a steep edge they take in its tail.", "The rest of the states lies in shells that aren't named, such as most elements' outer s, or in no orbital, as between the atoms. Most metals' empty p shells aren't projected on, so their neighbours' counts and shares take in part of that weight.", "The d shell of Y is wide enough to take in part of the neighbours' states, so its weight in the filled states and at the Fermi level can be too high.", "These states are calculated without spin–orbit coupling, which would split Sb 5p.", "The remaining notes are on the crystal's structure and ground state.", "r²SCAN+rVV10 can give a metal moments that are too large, or that the real one lacks, and can choose the wrong order."], "caution": "The crystal's structure or ground state is in some doubt; see the notes after the results.", "structure": {"cell": {"a": 8.634, "b": 4.077, "c": 14.368}, "sites": [["Y", "4c", 0.0249, 0.25, 0.1121], ["Y", "4c", 0.1616, 0.25, 0.5137], ["Y", "4c", 0.3006, 0.25, 0.7828], ["Sb", "4c", 0.424, 0.25, 0.1741], ["S", "4c", 0.1619, 0.25, 0.9461]], "relaxed_in": "r²SCAN+rVV10", "starting_structure": "a calculated one from the Alexandria database"}, "values": {"filled_shells": {"Y 4d": {"electrons_per_atom": 2.2, "centre_eV": -2.26, "lower_mark_eV": null, "upper_mark_eV": -0.3}, "Sb 5s": {"electrons_per_atom": 1.5, "centre_eV": -9.8, "lower_mark_eV": -10.2, "upper_mark_eV": -9.0}, "Sb 5p": {"electrons_per_atom": 3.8, "centre_eV": -3.06, "lower_mark_eV": -4.1, "upper_mark_eV": -1.9}, "S 3p": {"electrons_per_atom": 4.5, "centre_eV": -5.31, "lower_mark_eV": -5.9, "upper_mark_eV": -4.3}}, "states_at_the_fermi_level_per_eV_per_atom": 0.41, "mean_states_per_eV_per_atom_in_ranges_from_the_fermi_level": {"−1.5 to 0 eV": 0.56, "−0.3 to 0 eV": 0.62, "0 to 0.3 eV": 0.56, "0 to 1.5 eV": 0.6}, "shares_at_the_fermi_level_percent": {"Y 4d": 81, "S 3p": 2, "Sb 5p": 2, "Sb 5s": 1, "the rest": 13}, "states_at_the_fermi_level_per_eV_per_atom_of_its_element": {"Y 4d": 0.55, "Sb 5s": 0.014, "Sb 5p": 0.049, "S 3p": 0.051}}, "ground_state": {"method": "r²SCAN+rVV10", "program": "our DFT code", "energy_above_hull_meV_per_atom": 30, "magnetic_order": "ferromagnetic", "kind_of_order_is_decided_in_this_method": false}, "notes_on_the_results": {"notes": ["Part of Y 4d lies far down, among the s bands, which pull its lower mark down to −7.7 eV, so that isn't given as a value.", "Within 1.5 eV of the Fermi level the density of states, per eV and atom and averaged over about 0.1 eV, is highest (1.00) at −0.45 eV. It stays above half of that from −0.97 to −0.08 eV. Within 1.5 eV of the Fermi level it is lowest (0.13) at −1.40 eV.", "The remaining notes are on the crystal's structure and ground state.", "The crystal lies 30 meV per atom above another structure of this formula, one built by analogy with a form of Y₃CSb, in space group Cmcm.", "The magnetic order is undecided, since the lowest states are too close to rank with confidence."]}, "run_times": {"this_property": ["Our DFT code, r²SCAN+rVV10 single point with density of states (20 atoms, 108 k-points, 640-point k-mesh for the density of states, spin-polarised): 2.8 min on 16 vCPUs (Intel Xeon)."]}}